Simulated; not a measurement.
{"formula": "Ti4Al2CN", "space_group": "P-3m1", "property": "relaxed structure and formation energy", "method": {"name": "r²SCAN", "program": "dft", "known_error": "On alloys and other crystals with few anions or none in our tests, it missed measured formation enthalpies by 0.05 eV per atom and volumes by 1.5% on average. Its competing phases and elements may have used any of our builds. Put on one zero, their energies agreed within 0.13 meV per atom in nine of ten, but about one magnetic run in fifty ended in another state."}, "notes": ["A learned potential took the relaxation's first steps, and DFT finished it. No distortion of lower symmetry was looked for, except any that an order of spins or orbitals brings, so the crystal may be unstable against one.", "The hull is built from a list of measured and predicted phases of these elements, in the same method. Most of those were relaxed by a learned potential and then loosely by DFT, which in a few left the potential's cell as it was.", "In our tests the cohesive energies of 22 transition metals missed by 0.4 eV per atom on average, and a compound carries its elements' errors in proportion.", "The states at the Fermi level are averaged over about 0.1 eV.", "A label such as Ti1 counts that element's sites, in the structure's order.", "The formation energy is relative to ω-Ti (lower in r²SCAN than its usual form), fcc Al, graphite and N₂ molecules.", "Our list of phases has no other structure of this formula, so none was compared.", "The relaxed crystal is itself among the listed phases, one from the Materials Project."], "values": {"formation_energy_eV_per_atom": -1.036, "energy_above_hull_meV_per_atom": 4, "cohesive_energy_eV_per_atom": 5.83, "band_gap_eV": 0.0, "states_at_fermi_level_per_eV_per_atom": 0.51, "unenhanced_sommerfeld_coefficient_mJ_per_K2_per_mol_of_atoms": 1.21, "density_g_per_cm3": 4.19, "volume_Å3_per_atom": 13.45, "magnetic_order": "none", "dimensions_of_bonding": 3, "is_polar": false, "nearest_neighbours_Å": {"Ti–C": 2.09, "Ti–N": 2.09, "Ti–Al": 2.84}, "neighbours": {"Ti1": "3 C at 2.09 Å, 3 Al at 2.87 Å and 9 Ti (3 at 2.90 and 6 at 3.02 Å)", "Ti2": "3 N at 2.09 Å, 3 Al at 2.84 Å and 9 Ti (3 at 2.88 and 6 at 3.02 Å)", "Al": "6 Ti (3 at 2.84 and 3 at 2.87 Å) and 6 Al at 3.02 Å [anticuboctahedron]", "C": "6 Ti at 2.09 Å [CTi₆ octahedron]", "N": "6 Ti at 2.09 Å [NTi₆ octahedron]"}, "lowest_mixture_of_other_formulas": [{"formula": "Ti2AlC", "space_group": "P6_3/mmc", "share_of_atoms": 0.5, "formation_energy_eV_per_atom": -0.792, "structure_is_from": "the Materials Project"}, {"formula": "Ti2AlN", "space_group": "P6_3/mmc", "share_of_atoms": 0.5, "formation_energy_eV_per_atom": -1.288, "structure_is_from": "the Materials Project"}], "energy_above_that_mixture_meV_per_atom": 4}, "measured": ["Measured on Ti2AlC0.5N0.5 (alloy, MAX phase, P63/mmc): Sommerfeld coefficient 1.5 mJ/(K²·mol of atoms) (low-temperature heat capacity).", "Measured on Ti2AlC0.5N0.5 (alloy, 211 MAX phase, P63/mmc): density 4.2 g/cm³."], "structure": {"cell": {"a": 3.018, "c": 13.642}, "sites": [["Ti", "2d", "1/3", "2/3", 0.0851], ["Ti", "2d", "1/3", "2/3", 0.4159], ["Al", "2d", "1/3", "2/3", 0.748], ["C", "1a", 0, 0, 0], ["N", "1b", 0, 0, 0.5]], "relaxed_in": "r²SCAN", "before_relaxation": {"source": "a calculated one from the Materials Project", "space_group": "P-3m1", "cell": {"a": 3.037, "c": 13.644}, "sites": [["Ti", "2d", "1/3", "2/3", 0.0843], ["Ti", "2d", "1/3", "2/3", 0.4162], ["Al", "2d", "1/3", "2/3", 0.749], ["C", "1a", 0, 0, 0], ["N", "1b", 0, 0, 0.5]]}}, "notes_on_the_results": {"notes": ["Through its 3 C, Ti1 shares edges with 3 Ti, and corners with 9 Ti (Ti–C–Ti 92 to 180°). Through its 3 N, Ti2 shares edges with 3 Ti, and corners with 9 Ti (Ti–N–Ti 93 to 180°). That count leaves out Al.", "No lower state came from starting with parallel or opposed spins."]}, "run_times": {"relaxation_and_ground_state": ["r²SCAN single point, 8 runs: from 4 s (8 atoms, 972 k-points) to 18 s (8 atoms, 288 k-points, spin-polarised, light settings) on 4 vCPUs, summing to 72 s.", "r²SCAN single point, 2 runs (16 atoms, 144 k-points, spin-polarised, light settings): 9 to 18 s each on 16 vCPUs (AMD EPYC).", "r²SCAN relaxation (8 atoms, 432 k-points, 5 steps): 8 s on 4 vCPUs (Intel Xeon 6975P-C).", "r²SCAN relaxation (8 atoms, 972 k-points, 5 steps): 12 s on 16 vCPUs (Intel Xeon).", "r²SCAN single point with band energies (8 atoms, 441 k-points, bands at 259 k-points): 10 s on 4 vCPUs (Intel Xeon 6975P-C).", "Together these used 16 vCPU-minutes."]}}